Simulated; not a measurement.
{"subject": "A step of wet etching: the Si–N bond of Si(OH)₃–N(SiH₃)₂, attacked in water by HO₂⁻, keeping its O–O bond, with 3 further water molecules", "context": "The cluster is a free molecule that stands for one site of silicon nitride, with no lattice to hold it. The etchant is met in the SC-1 clean. Clusters and etchants are crossed systematically, so this needn't be a workable etch, and one step's rate isn't a film's etch rate.", "cluster_smiles": "O[Si:1](O)(O)[N:2]([SiH3])[SiH3]", "etchant_smiles": "[O-:3]O", "numbered_atoms": "1 is the centre, 2 leaves it, and 3 or an atom like it attacks. Protons on N, O, S and halogens are free to move, so the names are of the starting forms.", "total_charge": -1, "method": {"search": "A learned potential (OrbMol-v2), with a correction for the solvent that we fitted to DFT, searched at random for the complexes, intermediates and saddles, with protons passing directly or by way of the other molecules. It kept only paths on which the named etchant breaks the named bond, though a water may bind the centre too, and which leave the cluster's other bonds whole. So an attack by another of the molecules, on another bond or on a capping group may be faster. Most of that search ran on a quicker network that we taught to copy the potential, which then refined the lowest. All structures are closed shells, so no path by way of radicals, or of the solid's own electrons and holes, was searched.", "structures_and_vibrations": "B3LYP-D4 in PySCF, in a C-PCM continuum of water with SMD's radii (but at least 2 Å for metals), then converged the lowest candidates, followed each saddle downhill to both its ends by relaxations in short steps, and gave the vibrations, by differences of its forces. Its basis is def2-SVP on H to F, and def2-TZVP on heavier atoms without the main groups' f functions, with diffuse functions on N, chalcogens and halogens. Every structure, vibration and energy here is from DFT or beyond. ", "energies": "Final energies are single points by PySCF, in the def2-TZVPD basis with density fitting, in SMD's continuum of water at 25 °C, with SMD18's radii for Br and I and at least 2 Å for each metal. Elements past Kr have def2's scalar-relativistic core potentials, and there is no other relativity, no spin–orbit coupling and no counterpoise correction. The second continuum is C-PCM, with 1.2 times the van der Waals radii (1.32 Å for H, and at least 2.4 Å for metals) and no surface tensions. The values in a vacuum are on the same structures. There most ions with two or more negative charges don't bind their last electrons, which only the basis holds in. CCSD(T) is a composite estimate of its basis limit in a vacuum, with ωB97M-V's solvation energy added: Hartree–Fock in quadruple zeta, MP2's correlation extrapolated from triple and quadruple zeta (both by PySCF), and Psi4's DLPNO-CCSD(T) less its local MP2 in triple zeta, with its normal cut-offs, but for a tight one on pairs and looser ones on triples. The bases are jun-cc-pV(n+d)Z for H, B to F and Al to Cl, cc-pwCVnZ for the d block, and aug-cc-pwCVnZ less its highest diffuse shell for the heavier p block, with core potentials from Cu on. The d block's outer cores and the heavier p block's d shells are correlated, and other cores are frozen. On 14 small reactions of ours, the local approximation was 0.014 eV (0.6% of their mean size) from canonical CCSD(T) on average, and at most 0.04 eV (3%), and bound every complex a little too weakly.", "charges_and_bond_orders": "Charges, Wiberg's bond orders (both in intrinsic atomic orbitals) and frontier levels are ωB97M-V's in SMD. Atoms are numbered by their lines in that point's own structure, and angles are in degrees.", "free_energies": "A free energy adds to each method's energy the zero-point and thermal terms of a rigid rotor and harmonic oscillator, with Grimme's free-rotor entropy for soft modes, at 1 mol/L. Each state is the lowest arrangement that was found for it, with no symmetry number or entropy of conformers, so values are for one bond. Changes of conformer and of hydrogen bonds, the moves of protons away from an intermediate's centre or within the reactants' and products' complexes, and a metal's uptake of water are all taken to be fast.", "barriers_and_rates": "The barrier is the largest rise in free energy along the path, from the separate reactants, their complex, or any intermediate that is reached before that rise's top. B3LYP-D4, with estimated thermal terms, judges which minima off the path are so reached. But where such a minimum seemed deep enough to raise the barrier, and its way in lay within about 30 kJ/mol of that top, ωB97M-V at 25 °C settles it for all methods. Every method's barrier is along the path that is lowest by ωB97M-V, which needn't be its own lowest. Rates are Eyring's, with no tunnelling or recrossing. The continuum is that of pure water at 25 °C at every temperature, which is a rough stand-in for a hot or concentrated bath, and its own entropy is counted in the energy. Bringing molecules together costs a gas's entropy here, so a barrier from the separate reactants probably grows too fast with temperature, by roughly 15 kJ/mol in 100 K, and these rates give no reliable activation energy."}, "known_errors": "These calculations missed their check against measurements, in every method. On 31 measured rates of molecules in water, ωB97M-V's barriers are 13 kJ/mol (17%) off on average, which is over a hundredfold in rate. It orders 49 of 53 clearly different pairs of molecules' rates rightly, but its differences are about as far off as the measured ones are large. Against 19 etch rates of Si, Ge and their compounds, each taken as one site's barrier, it's 27 kJ/mol (30%) off, and orders only 16 of 21 clear pairs rightly, so it doesn't predict selectivities. Its 22 activation energies are 30 kJ/mol (51%) too low on average. No molecule tested an oxidation, fluoride's attack on Si, or any bond of Si or Ge but Si–O, and nothing tested HfO₂, ZrO₂, a low-k film or any III–V compound but AlN. For Si–N bonds, ωB97M-V's barriers are 38 kJ/mol (40%) too low on average against six etch rates of silicon nitride, and they wrongly make it faster than silica in dilute HF. In our own tests, three new searches in place of the one, with an earlier and less thorough way of following them up, moved 102 barriers by 4 kJ/mol (6%) on average, 13 of them by over 10, and by at most 26. Converging and vibrating the structures again in a triple-zeta basis on every atom moved 21 smaller cases' barriers by 1.2 kJ/mol (1.4%) on average, and by at most 4. The forces leave out the grid's response. Adding it, on a finer grid, moved 34 structures' free energies by 0.3 kJ/mol on average (0.4% of a typical barrier), and by at most 3.", "separate_reactants": {"about": "The zero of every level is the cluster alone at 1 mol/L, and the etchant together with its waters at 1 mol/L, each in the continuum. The etchant's waters are arranged as in a further search, for forms with fewer hydrogen bonds, whose softer vibrations lower the free energy. ", "cluster": {"centre": "Si2", "centre's_charge": 1.9, "centre's_neighbours": [{"atoms": "Si2–N5", "group": "N(Si)(Si), which leaves", "length_ang": 1.715, "bond_order": 0.74, "charge": -1.35, "hydrogen_bonds_accepted": 0}, {"atoms": "Si2–O1", "group": "OH", "length_ang": 1.641, "bond_order": 0.75, "charge": -0.9, "hydrogen_bonds_accepted": 0, "angle_from_the_leaving_atom": 103}, {"atoms": "Si2–O3", "group": "OH", "length_ang": 1.64, "bond_order": 0.75, "charge": -0.91, "hydrogen_bonds_accepted": 0, "angle_from_the_leaving_atom": 114}, {"atoms": "Si2–O4", "group": "OH", "length_ang": 1.64, "bond_order": 0.75, "charge": -0.91, "hydrogen_bonds_accepted": 0, "angle_from_the_leaving_atom": 114}], "highest_filled_eV": -9.952, "lowest_empty_eV": 0.668}, "etchant_with_its_waters": {"molecules": "HO₂⁻ + 3 H₂O", "highest_filled_eV": -8.871, "imaginary_modes_counted_as_real_per_cm": ["54i"]}}, "mechanism": "associative: the centre takes a new group, and the bond breaks afterwards", "lowest_path_found": [{"point": "the reactants' complex", "molecules": "Si₃H₈NO₃⁻ + H₂O₂ + 3 H₂O", "free_energy_at_25_C_kJ_per_mol": {"ωB97M-V": -3.7, "PBE0-D3(BJ)": -9.1, "r²SCAN-D4": -10.6, "LC-ωPBE-D3(BJ)": -1.5, "ωB97M-V in C-PCM": -6.4}, "energy_without_thermal_terms_by_ωB97M-V_kJ_per_mol": -85.8, "centre": "Si2", "centre's_charge": 1.84, "centre's_neighbours": [{"atoms": "Si2–N5", "group": "N(Si)(Si), which leaves", "length_ang": 1.739, "bond_order": 0.69, "charge": -1.35, "hydrogen_bonds_accepted": 0}, {"atoms": "Si2–O1", "group": "O", "length_ang": 1.598, "bond_order": 0.91, "charge": -1.03, "hydrogen_bonds_accepted": 3, "angle_from_the_leaving_atom": 114}, {"atoms": "Si2–O3", "group": "OH", "length_ang": 1.657, "bond_order": 0.71, "charge": -0.93, "hydrogen_bonds_accepted": 0, "angle_from_the_leaving_atom": 106}, {"atoms": "Si2–O4", "group": "OH", "length_ang": 1.661, "bond_order": 0.71, "charge": -0.92, "hydrogen_bonds_accepted": 0, "angle_from_the_leaving_atom": 104}]}, {"point": "saddle 1", "what": "Between the two ends of its descents, Si2–O8 forms.", "unstable_mode_per_cm": "99i", "that_mode_mostly_changes": ["Si2–O8"], "free_energy_at_25_C_kJ_per_mol": {"ωB97M-V": 33.8, "PBE0-D3(BJ)": 42.2, "r²SCAN-D4": 33.4, "LC-ωPBE-D3(BJ)": 43.3, "ωB97M-V in C-PCM": 31.2}, "energy_without_thermal_terms_by_ωB97M-V_kJ_per_mol": -51.0, "centre": "Si2", "centre's_charge": 1.85, "centre's_neighbours": [{"atoms": "Si2–N5", "group": "N(Si)(Si), which leaves", "length_ang": 1.734, "bond_order": 0.71, "charge": -1.34, "hydrogen_bonds_accepted": 0}, {"atoms": "Si2–O1", "group": "OH", "length_ang": 1.654, "bond_order": 0.74, "charge": -0.9, "hydrogen_bonds_accepted": 0, "angle_from_the_leaving_atom": 116}, {"atoms": "Si2–O3", "group": "OH", "length_ang": 1.654, "bond_order": 0.72, "charge": -0.9, "hydrogen_bonds_accepted": 1, "angle_from_the_leaving_atom": 116}, {"atoms": "Si2–O4", "group": "OH", "length_ang": 1.678, "bond_order": 0.67, "charge": -0.92, "hydrogen_bonds_accepted": 0, "angle_from_the_leaving_atom": 104}, {"atoms": "Si2–O8", "group": "O(O)", "length_ang": 2.389, "bond_order": 0.18, "charge": -0.54, "hydrogen_bonds_accepted": 2, "angle_from_the_leaving_atom": 82}]}, {"point": "intermediate 1", "what": "an adduct", "molecules": "Si₃H₁₀NO₅⁻ + 3 H₂O", "free_energy_at_25_C_kJ_per_mol": {"ωB97M-V": 22.3, "PBE0-D3(BJ)": 29.2, "r²SCAN-D4": 21.1, "LC-ωPBE-D3(BJ)": 31.1, "ωB97M-V in C-PCM": 15.3}, "energy_without_thermal_terms_by_ωB97M-V_kJ_per_mol": -72.0, "centre": "Si2", "centre's_charge": 1.81, "centre's_neighbours": [{"atoms": "Si2–N5", "group": "N(Si)(Si), which leaves", "length_ang": 1.763, "bond_order": 0.67, "charge": -1.33, "hydrogen_bonds_accepted": 0}, {"atoms": "Si2–O1", "group": "OH", "length_ang": 1.743, "bond_order": 0.58, "charge": -0.94, "hydrogen_bonds_accepted": 0, "angle_from_the_leaving_atom": 95}, {"atoms": "Si2–O3", "group": "OH", "length_ang": 1.677, "bond_order": 0.72, "charge": -0.92, "hydrogen_bonds_accepted": 0, "angle_from_the_leaving_atom": 121}, {"atoms": "Si2–O4", "group": "OH", "length_ang": 1.708, "bond_order": 0.63, "charge": -0.85, "hydrogen_bonds_accepted": 2, "angle_from_the_leaving_atom": 119}, {"atoms": "Si2–O8", "group": "O(O)", "length_ang": 1.869, "bond_order": 0.45, "charge": -0.52, "hydrogen_bonds_accepted": 1, "angle_from_the_leaving_atom": 84}]}, {"point": "saddle 2", "what": "Between the two ends of its descents, H26 moves from O9 to N5.", "unstable_mode_per_cm": "848i", "that_mode_mostly_changes": ["O9–H26", "N5–H26"], "free_energy_at_25_C_kJ_per_mol": {"ωB97M-V": 61.0, "PBE0-D3(BJ)": 57.2, "r²SCAN-D4": 46.1, "LC-ωPBE-D3(BJ)": 63.0, "ωB97M-V in C-PCM": 55.7}, "energy_without_thermal_terms_by_ωB97M-V_kJ_per_mol": -13.3, "note": "By ωB97M-V, with the thermal terms, it lies under a neighbouring minimum, and so is no barrier from that side.", "centre": "Si2", "centre's_charge": 1.82, "centre's_neighbours": [{"atoms": "Si2–N5", "group": "NH(Si)(Si), which leaves", "length_ang": 1.994, "bond_order": 0.42, "charge": -1.22, "hydrogen_bonds_accepted": 0}, {"atoms": "Si2–O1", "group": "OH", "length_ang": 1.666, "bond_order": 0.69, "charge": -0.93, "hydrogen_bonds_accepted": 0, "angle_from_the_leaving_atom": 89}, {"atoms": "Si2–O3", "group": "OH", "length_ang": 1.733, "bond_order": 0.62, "charge": -0.94, "hydrogen_bonds_accepted": 0, "angle_from_the_leaving_atom": 170}, {"atoms": "Si2–O4", "group": "OH", "length_ang": 1.68, "bond_order": 0.69, "charge": -0.9, "hydrogen_bonds_accepted": 0, "angle_from_the_leaving_atom": 86}, {"atoms": "Si2–O8", "group": "O(O)", "length_ang": 1.73, "bond_order": 0.64, "charge": -0.59, "hydrogen_bonds_accepted": 0, "angle_from_the_leaving_atom": 87}], "other_changing_bonds": [{"atoms": "N5–H26", "length_ang": 1.233, "bond_order": 0.47}, {"atoms": "O9–H26", "length_ang": 1.261, "bond_order": 0.37}]}, {"point": "intermediate 2", "what": "an adduct", "molecules": "Si₃H₁₀NO₅⁻ + 3 H₂O", "free_energy_at_25_C_kJ_per_mol": {"ωB97M-V": 65.4, "PBE0-D3(BJ)": 65.2, "r²SCAN-D4": 57.4, "LC-ωPBE-D3(BJ)": 68.1, "ωB97M-V in C-PCM": 62.6}, "energy_without_thermal_terms_by_ωB97M-V_kJ_per_mol": -17.2, "centre": "Si2", "centre's_charge": 1.83, "centre's_neighbours": [{"atoms": "Si2–N5", "group": "NH(Si)(Si), which leaves", "length_ang": 2.025, "bond_order": 0.39, "charge": -1.14, "hydrogen_bonds_accepted": 0}, {"atoms": "Si2–O1", "group": "OH", "length_ang": 1.72, "bond_order": 0.63, "charge": -0.94, "hydrogen_bonds_accepted": 0, "angle_from_the_leaving_atom": 175}, {"atoms": "Si2–O3", "group": "OH", "length_ang": 1.683, "bond_order": 0.66, "charge": -0.88, "hydrogen_bonds_accepted": 1, "angle_from_the_leaving_atom": 87}, {"atoms": "Si2–O4", "group": "OH", "length_ang": 1.676, "bond_order": 0.68, "charge": -0.9, "hydrogen_bonds_accepted": 0, "angle_from_the_leaving_atom": 85}, {"atoms": "Si2–O8", "group": "O(O)", "length_ang": 1.7, "bond_order": 0.69, "charge": -0.61, "hydrogen_bonds_accepted": 0, "angle_from_the_leaving_atom": 88}]}, {"point": "saddle 3", "what": "Between the two ends of its descents, Si2–N5 breaks.", "unstable_mode_per_cm": "112i", "that_mode_mostly_changes": ["Si2–N5"], "free_energy_at_25_C_kJ_per_mol": {"ωB97M-V": 61.0, "PBE0-D3(BJ)": 67.7, "r²SCAN-D4": 56.1, "LC-ωPBE-D3(BJ)": 70.9, "ωB97M-V in C-PCM": 57.8}, "energy_without_thermal_terms_by_ωB97M-V_kJ_per_mol": -25.1, "note": "By ωB97M-V, with the thermal terms, it lies under a neighbouring minimum, and so is no barrier from that side.", "centre": "Si2", "centre's_charge": 1.85, "centre's_neighbours": [{"atoms": "Si2–N5", "group": "NH(Si)(Si), which leaves", "length_ang": 2.302, "bond_order": 0.23, "charge": -1.12, "hydrogen_bonds_accepted": 0}, {"atoms": "Si2–O1", "group": "OH", "length_ang": 1.662, "bond_order": 0.72, "charge": -0.91, "hydrogen_bonds_accepted": 0, "angle_from_the_leaving_atom": 81}, {"atoms": "Si2–O3", "group": "OH", "length_ang": 1.656, "bond_order": 0.71, "charge": -0.91, "hydrogen_bonds_accepted": 0, "angle_from_the_leaving_atom": 83}, {"atoms": "Si2–O4", "group": "OH", "length_ang": 1.687, "bond_order": 0.69, "charge": -0.94, "hydrogen_bonds_accepted": 1, "angle_from_the_leaving_atom": 174}, {"atoms": "Si2–O8", "group": "O(O)", "length_ang": 1.686, "bond_order": 0.68, "charge": -0.59, "hydrogen_bonds_accepted": 0, "angle_from_the_leaving_atom": 76}]}, {"point": "the products' complex", "molecules": "SiH₃O₅⁻ + Si₂H₇N + 3 H₂O", "free_energy_at_25_C_kJ_per_mol": {"ωB97M-V": -9.3, "PBE0-D3(BJ)": -10.7, "r²SCAN-D4": -19.9, "LC-ωPBE-D3(BJ)": -2.4, "ωB97M-V in C-PCM": -13.4}, "energy_without_thermal_terms_by_ωB97M-V_kJ_per_mol": -83.2, "centre": "Si2", "centre's_charge": 1.88, "centre's_neighbours": [{"atoms": "Si2–N5", "group": "NH(Si)(Si), which leaves", "length_ang": 3.607, "bond_order": 0, "charge": -1.19, "hydrogen_bonds_accepted": 1}, {"atoms": "Si2–O1", "group": "OH", "length_ang": 1.654, "bond_order": 0.72, "charge": -0.92, "hydrogen_bonds_accepted": 0}, {"atoms": "Si2–O3", "group": "OH", "length_ang": 1.635, "bond_order": 0.75, "charge": -0.94, "hydrogen_bonds_accepted": 0}, {"atoms": "Si2–O4", "group": "O", "length_ang": 1.583, "bond_order": 0.96, "charge": -1.06, "hydrogen_bonds_accepted": 3}, {"atoms": "Si2–O8", "group": "O(O)", "length_ang": 1.707, "bond_order": 0.59, "charge": -0.58, "hydrogen_bonds_accepted": 0}]}], "barrier": {"at_25_C_kJ_per_mol": {"ωB97M-V": 69.1, "PBE0-D3(BJ)": 76.8, "r²SCAN-D4": 68.0, "LC-ωPBE-D3(BJ)": 72.4, "ωB97M-V in C-PCM": 69.0}, "range_over_the_methods_kJ_per_mol": 8.8, "that_range_as_percent_of_ωB97M-V's_barrier": 13, "by_ωB97M-V_it_runs": "from the reactants' complex to intermediate 2", "its_parts_by_ωB97M-V_kJ_per_mol": {"energy_in_a_vacuum": 80.9, "the_continuum": -12.2, "zero_point_energy": -2.3, "thermal_enthalpy": -1.5, "minus_T_times_entropy": 4.2}, "the_same_rise_by_the_structures'_B3LYP-D4_kJ_per_mol": 80.6}, "rates": [{"celsius": 25, "barrier_by_ωB97M-V_kJ_per_mol": 69.1, "log10_of_the_rate_per_second_with_1_mol_per_L_of_etchant": {"ωB97M-V": 0.7, "PBE0-D3(BJ)": -0.7, "r²SCAN-D4": 0.9, "LC-ωPBE-D3(BJ)": 0.1, "ωB97M-V in C-PCM": 0.7}, "log10_of_the_dilute_rate_constant_from_the_separate_reactants_by_ωB97M-V_L_per_mol_s": 1.3}, {"celsius": 80, "barrier_by_ωB97M-V_kJ_per_mol": 78.0, "log10_of_the_rate_per_second_with_1_mol_per_L_of_etchant": {"ωB97M-V": 1.3, "PBE0-D3(BJ)": 0.9, "r²SCAN-D4": 2.5, "LC-ωPBE-D3(BJ)": 0.4, "ωB97M-V in C-PCM": 1.7}}], "net_reaction": {"about": "That bond's reaction with the neutral reagent, between separate molecules in the continuum with no explicit water, each at 1 mol/L but for water, which is pure. Against eight measured equilibria, ωB97M-V's net reactions are 28 kJ/mol (109%) too favourable for the four in which HF replaces a borate's OH, and 6 (47%) off on average for the rest.", "smiles": "OO + O[Si](O)(O)N([SiH3])[SiH3] >> OO[Si](O)(O)O + [SiH3]N[SiH3]", "free_energy_at_25_C_kJ_per_mol": {"ωB97M-V": -15.9, "PBE0-D3(BJ)": -12.1, "r²SCAN-D4": -21.3, "LC-ωPBE-D3(BJ)": -8.1, "CCSD(T)": -16.7, "ωB97M-V in C-PCM": -19.2}, "energy_without_thermal_terms_by_ωB97M-V_kJ_per_mol": -5.2}, "other_saddles_or_held_points": {"about": "These are the structures' own B3LYP-D4 energies, with no thermal terms, above the reactants' complex. None is on the paths above.", "list": [{"between": ["the products' complex", "an adduct"], "is_a_saddle": true, "energy_kJ_per_mol": 82.1, "changing_bonds_ang": ["Si–N 2.29"]}, {"between": ["intermediate 2", "an adduct"], "is_a_saddle": true, "energy_kJ_per_mol": 99.4, "changing_bonds_ang": ["O–H 1.24", "O–H 1.20"]}]}, "starts_in_the_search": 8458, "series": ["Si–N(SiH₃)₂, with NH₂ or OH on the centre, in which what changes is the number of OH groups on the centre", "Si(OH)₃ bound to N, in which what changes is the group that leaves", "Si(OH)₃ bound to SiH₃ through a bridge, in which what changes is the bridge", "Si(OH)₃–N(SiH₃)₂ with each etchant"], "structures_ang": {"the separate cluster": ["O 1.370 1.654 0.759", "Si 0.498 1.068 -0.501", "O 1.405 0.837 -1.848", "O -0.605 2.141 -1.068", "N -0.192 -0.372 0.126", "Si 0.093 -0.876 1.779", "Si -1.209 -1.384 -0.876", "H 1.863 2.482 0.658", "H 2.133 0.199 -1.802", "H -1.312 2.427 -0.471", "H 1.529 -1.132 2.041", "H -0.408 0.120 2.756", "H -0.659 -2.144 1.958", "H -0.630 -2.744 -1.007", "H -2.565 -1.513 -0.288", "H -1.310 -0.761 -2.216"], "the reactants' complex": ["O 0.785 -0.183 1.216", "Si -0.113 -1.252 0.439", "O 0.775 -2.068 -0.697", "O -0.798 -2.371 1.458", "N -1.461 -0.569 -0.421", "Si -2.729 0.268 0.425", "Si -1.521 -0.669 -2.156", "O 3.282 -0.171 0.494", "O 3.121 -0.616 -0.872", "O 0.760 2.286 0.252", "O 0.105 0.499 3.704", "O 2.141 1.612 -1.977", "H 2.323 -0.180 0.839", "H 1.652 -1.657 -0.878", "H -0.234 -2.705 2.171", "H -4.047 -0.391 0.230", "H -2.858 1.671 -0.048", "H -2.412 0.284 1.873", "H -2.737 0.071 -2.587", "H -1.633 -2.065 -2.648", "H -0.343 -0.039 -2.803", "H 2.813 0.215 -1.343", "H 0.701 1.362 0.642", "H -0.156 2.568 0.108", "H 0.355 0.235 2.773", "H -0.856 0.617 3.666", "H 1.501 1.327 -2.648", "H 1.586 1.920 -1.211"], "saddle 1": ["O -0.075 1.596 -1.240", "Si 0.196 1.260 0.357", "O 1.666 0.678 0.845", "O 0.421 2.823 0.926", "N -1.170 0.692 1.260", "Si -2.223 -0.551 0.645", "Si -1.483 1.418 2.812", "O 0.089 -0.938 -0.571", "O 0.872 -1.815 0.288", "O 1.890 -0.851 -2.595", "O -1.124 -2.707 -2.203", "O 3.606 0.896 -1.238", "H -0.221 0.844 -1.830", "H 1.680 -0.304 0.840", "H -0.206 3.484 0.602", "H -3.520 -0.365 1.360", "H -1.805 -1.940 0.973", "H -2.529 -0.401 -0.794", "H -2.378 0.516 3.579", "H -2.149 2.743 2.715", "H -0.228 1.584 3.586", "H 0.202 -2.187 0.893", "H 1.219 -0.907 -1.861", "H 2.230 -1.752 -2.695", "H -0.424 -2.993 -2.808", "H -0.682 -2.042 -1.608", "H 3.049 0.945 -0.435", "H 3.095 0.274 -1.805"], "intermediate 1": ["O 0.834 -1.794 1.885", "Si 0.838 -0.478 0.743", "O 2.477 -0.184 0.944", "O -0.282 0.363 1.720", "N 0.236 -1.442 -0.605", "Si 0.711 -1.058 -2.230", "Si -0.751 -2.826 -0.267", "O 0.714 0.932 -0.477", "O 1.638 2.034 -0.293", "O 0.026 3.063 1.652", "O -1.491 2.109 -1.476", "O -2.834 0.709 0.550", "H 1.543 -2.437 1.749", "H 2.749 0.637 0.497", "H -0.432 -0.081 2.568", "H 2.121 -0.612 -2.328", "H -0.160 -0.088 -2.944", "H 0.620 -2.326 -3.013", "H 0.011 -4.039 0.133", "H -1.768 -2.546 0.776", "H -1.487 -3.178 -1.513", "H 1.166 2.585 0.385", "H -0.165 2.107 1.818", "H 0.480 3.373 2.449", "H -0.669 1.662 -1.137", "H -1.602 1.766 -2.375", "H -2.529 1.218 -0.233", "H -1.993 0.533 1.022"], "saddle 2": ["O 1.805 -0.235 0.840", "Si 0.525 0.831 0.897", "O 0.454 1.130 2.602", "O 0.900 2.440 0.595", "N 0.309 0.644 -1.076", "Si 1.603 -0.229 -1.886", "Si -0.368 2.034 -1.915", "O -1.029 0.085 1.041", "O -1.473 -0.685 -0.118", "O 1.414 -2.409 2.464", "O -3.845 0.485 -0.657", "O -0.594 -3.064 0.727", "H 1.781 -0.952 1.516", "H 0.159 0.374 3.128", "H 0.961 2.973 1.401", "H 2.944 0.337 -1.622", "H 1.364 -0.077 -3.352", "H 1.556 -1.676 -1.584", "H -1.426 2.657 -1.090", "H 0.671 3.028 -2.274", "H -0.995 1.569 -3.181", "H -3.649 1.433 -0.653", "H 1.012 -2.194 3.320", "H 0.658 -2.688 1.886", "H -2.972 0.050 -0.461", "H -0.626 -0.134 -0.872", "H -0.938 -2.202 0.353", "H -0.202 -3.526 -0.029"], "intermediate 2": ["O -2.650 -1.297 0.487", "Si -1.266 -0.279 0.573", "O -0.398 -1.147 1.725", "O -2.177 1.022 1.111", "N 0.277 1.033 0.578", "Si 1.326 0.995 2.018", "Si -0.182 2.669 0.028", "O -0.883 -0.635 -1.045", "O 0.434 -0.282 -1.577", "O 1.641 -2.990 0.917", "O -0.179 1.154 -3.700", "O 1.637 -2.570 -1.823", "H -2.496 -2.151 0.060", "H -0.920 -1.828 2.176", "H -3.128 0.844 1.139", "H 2.151 2.232 1.966", "H 2.228 -0.170 1.975", "H 0.517 1.049 3.251", "H 1.039 3.300 -0.533", "H -1.202 2.588 -1.036", "H -0.637 3.471 1.182", "H -0.763 1.856 -3.378", "H 0.983 -2.324 1.201", "H 1.656 -2.901 -0.065", "H 0.048 0.615 -2.881", "H 0.754 0.585 -0.274", "H 1.043 -3.160 -2.309", "H 1.148 -1.680 -1.765"], "saddle 3": ["O -0.735 -2.205 -0.908", "Si -0.770 -0.600 -0.479", "O -1.926 -0.270 0.660", "O -1.433 0.088 -1.869", "N 0.354 -1.451 1.341", "Si -0.014 -0.468 2.774", "Si 2.063 -1.701 0.932", "O 0.660 0.293 -0.426", "O 0.797 1.304 -1.487", "O -2.964 2.109 -0.474", "O -0.455 3.252 -0.258", "O 2.253 -0.205 -3.097", "H -1.048 -2.358 -1.813", "H -2.445 0.536 0.446", "H -0.753 0.741 -2.169", "H -1.285 -0.918 3.374", "H 1.071 -0.680 3.772", "H -0.029 0.967 2.432", "H 2.245 -2.069 -0.486", "H 2.579 -2.818 1.768", "H 2.814 -0.478 1.284", "H -0.120 -2.358 1.422", "H -2.750 1.538 -1.237", "H -2.119 2.606 -0.339", "H -0.138 3.225 0.657", "H 0.072 2.533 -0.740", "H 2.364 -1.014 -2.577", "H 1.711 0.400 -2.503"], "the products' complex": ["O -0.963 3.071 1.459", "Si 0.059 1.920 0.857", "O 1.499 2.682 0.719", "O -0.498 1.162 -0.416", "N -0.359 -1.617 0.281", "Si -1.711 -2.665 -0.005", "Si 1.295 -2.104 0.503", "O 0.398 0.835 2.131", "O -0.811 0.106 2.487", "O 3.155 1.665 -1.168", "O -3.100 0.715 -0.715", "O 1.016 0.644 -2.496", "H -1.910 2.932 1.308", "H 2.145 2.326 0.053", "H -2.124 0.889 -0.585", "H -2.914 -2.188 0.722", "H -1.342 -4.012 0.499", "H -2.058 -2.772 -1.447", "H 2.177 -0.994 0.081", "H 1.572 -2.434 1.925", "H 1.611 -3.317 -0.297", "H -0.763 -0.657 1.852", "H 3.560 2.363 -1.705", "H 2.458 1.261 -1.748", "H -0.445 -0.660 -0.119", "H -3.399 0.355 0.132", "H 0.409 0.813 -1.710", "H 1.041 -0.319 -2.598"]}, "run_times": ["search by a learned potential (OrbMol-v2) plus a model of solvation (28 atoms): 1,165 s on 32 vCPUs (AMD EPYC).", "convergence of saddles, with the descents to their ends, by B3LYP-D4 in C-PCM water, in PySCF, 6 runs (28 atoms): 429 to 1,112 s each on 8 vCPUs (AMD EPYC, Intel Xeon).", "relaxation of the lowest candidates by B3LYP-D4 in C-PCM water, in PySCF, 5 runs (28 atoms): 70 to 617 s each on 8 vCPUs (AMD EPYC, Intel Xeon).", "vibrations by B3LYP-D4 in C-PCM water, in PySCF, 7 runs (28 atoms): 416 to 819 s each on 32 vCPUs (AMD EPYC, Intel Xeon).", "def2-TZVPD single points in PySCF, in four functionals in SMD water, and in ωB97M-V also in C-PCM and a vacuum, 9 runs (28 atoms): 476 to 671 s each on 8 vCPUs (AMD EPYC, Intel Xeon).", "search by a learned potential (OrbMol-v2) plus a model of solvation, 2 runs (12 to 16 atoms): 198 to 329 s each on 16 vCPUs (AMD EPYC).", "relaxation of the lowest candidates by B3LYP-D4 in C-PCM water, in PySCF, 5 runs (4 to 16 atoms): 19 to 279 s each on 4 vCPUs (AMD EPYC, Intel Xeon).", "vibrations by B3LYP-D4 in C-PCM water, in PySCF (16 atoms): 222 s on 16 vCPUs (Intel Xeon).", "vibrations by B3LYP-D4 in C-PCM water, in PySCF, 4 runs (4 to 12 atoms): 13 to 170 s each on 4 vCPUs (AMD EPYC).", "search by a learned potential (OrbMol-v2) plus a model of solvation, 3 runs (4 to 10 atoms): 60 to 228 s each on 4 vCPUs (AMD EPYC).", "def2-TZVPD single points in PySCF, in four functionals in SMD water, and in ωB97M-V also in C-PCM and a vacuum, 5 runs (4 to 16 atoms): 22 to 285 s each on 4 vCPUs (AMD EPYC, Intel Xeon)."]}